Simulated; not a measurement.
{"formula": "C22H28F2O9", "space_group": "C2", "property": "refractive index and optical absorption", "method": {"name": "r²SCAN+rVV10 by independent particles, moved to HSE06's gap, without excitons, local fields, phonons or spin–orbit coupling", "program": "dft", "known_error": "In our tests on three crystals of molecules or rare-gas atoms the refractive index was 6 to 9% too high, partly because their relaxed cells are denser than the measured ones."}, "notes": ["Local fields, which are strong in a molecule or a molecular ion, would lower the index most along its bonds, and can halve the birefringence, though they hardly changed a carbonate's.", "The onsets rest on HSE06's gap, which is too narrow in such crystals, and leave out excitons, which lower a real edge and so take back much of that error, or reverse it. In our two tests, that gap lay 0.3 and 0.4 eV above the measured edge of absorption.", "Coordinates of k are in the reciprocal axes of the conventional cell.", "The remaining notes are on the crystal's structure and ground state.", "In a crystal of molecules, the gap in r²SCAN+rVV10 was typically 35 to 45% narrower than by G₀W₀ in our tests."], "structure": {"cell": {"a": 29.071, "b": 5.222, "c": 7.194, "beta": 95.2}, "sites": [["C", "4c", 0.0561, 0.0266, 0.7431], ["C", "4c", 0.0809, 1, 0.5659], ["C", "4c", 0.0965, 0.0697, 0.891], ["C", "4c", 0.1109, 0.8306, 1.0023], ["C", "4c", 0.1196, 0.197, 0.6033], ["C", "4c", 0.1574, 0.1755, 0.4768], ["C", "4c", 0.1592, 0.3526, 0.3325], ["C", "4c", 0.1893, 0.9749, 0.4923], ["C", "4c", 0.1924, 0.3348, 0.206], ["C", "4c", 0.2231, 0.9551, 0.368], ["C", "4c", 0.224, 0.1371, 0.2285], ["H", "4c", 0.0023, 0.1929, 0.3421], ["H", "4c", 0.0098, 0.418, 0.9014], ["H", "4c", 0.0358, 0.8564, 0.7713], ["H", "4c", 0.0509, 0.683, 0.0732], ["H", "4c", 0.0638, 0.9518, 0.2977], ["H", "4c", 0.0879, 0.2208, 0.9883], ["H", "4c", 0.0966, 0.8089, 0.5616], ["H", "4c", 0.1038, 0.3881, 0.5877], ["H", "4c", 0.1155, 0.6687, 0.9082], ["H", "4c", 0.1341, 0.5069, 0.3184], ["H", "4c", 0.1441, 0.8678, 0.0814], ["H", "4c", 0.1883, 0.8361, 0.6041], ["H", "4c", 0.1944, 0.4703, 0.0935], ["H", "4c", 0.2485, 0.8033, 0.3788], ["O", "2a", 0, 0.5335, 0], ["O", "4c", 0.0269, 0.2461, 0.7282], ["O", "4c", 0.0519, 0.0458, 0.4032], ["O", "4c", 0.0788, 0.7674, 0.1331], ["O", "4c", 0.1354, 0.1494, 0.7939], ["F", "4c", 0.2424, 0.6226, 0.8887]], "relaxed_in": "r²SCAN+rVV10", "starting_structure": "a measured one from the Crystallography Open Database"}, "values": {"refractive_index_at_long_wavelengths": 1.63, "electronic_permittivity": 2.66, "refractive_index_at_589_nm": 1.66, "refractive_index_at_589_nm_by_polarisation": {"at 47° from c": 1.58, "along b": 1.64, "at 42° from a": 1.74}, "birefringence_at_long_wavelengths": 0.144, "birefringence_at_589_nm": 0.16, "abbe_number": 35, "onset_of_direct_absorption_at_1_per_μm_eV": 5.0, "onset_above_band_gap_eV": 0.0, "onset_of_direct_absorption_at_10_per_μm_eV": 5.36, "direct_absorption_at_589_nm_per_μm": 0, "efficiency_of_an_ideal_solar_cell_0.5_μm_thick_by_direct_absorption_percent": 0.0}, "ground_state": {"method": "r²SCAN+rVV10", "program": "dft", "energy_above_hull_meV_per_atom": 217, "magnetic_order": "none"}, "notes_on_the_results": {"notes": ["Every transition is moved up by 0.91 eV, which makes the least direct gap 5.00 eV, as in HSE06. That is also its band gap.", "The transition across r²SCAN+rVV10's least direct gap, at the zone-boundary point k = (1, 0, −0.5), is weak: its Kane energy 2|p|²/m is 0.58 eV, as a mean over polarisations. The first transition at that point whose mean Kane energy is 1 eV or more lies 0.83 eV higher.", "Some polarisation reaches 1 per μm at 5.00 eV, and at 5.44 eV all of them do, a spread of 0.43 eV. The first polarisation lies along b and the last at 38° from c, 90° apart.", "Up to 12 eV, the mean ε₂, smoothed by 0.1 eV, has a peak of 4.6 at 6.3 eV."]}, "run_times": {"this_property": ["HSE06 single point with band energies (61 atoms, 15 k-points, bands at 6 k-points): 47 s on 16 vCPUs (Intel Xeon).", "r²SCAN+rVV10 single point with independent-particle optics (61 atoms, 40 k-points, 20-point k-mesh for the optics, 230 bands, k·p interpolation between the k-points): 74 s on 16 vCPUs (Intel Xeon).", "r²SCAN+rVV10 single point with independent-particle optics (61 atoms, 40 k-points, 1 k-point for the optics, 89 empty bands): 33 s on 16 vCPUs (Intel Xeon).", "Together these used 41 vCPU-minutes."]}}